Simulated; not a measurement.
{"formula": "Tl3NpSn2S6", "space_group": "C2/m", "property": "orbital make-up of the electronic states", "method": {"name": "r²SCAN+rVV10, with Löwdin's projections of the states", "program": "our DFT code", "known_error": "In our tests on 61 crystals, our DFT code and VASP agreed within 0.05 eV on a centre and 1 point on a share nine times in ten, but another choice of orbitals often changes a share by 10 to 60% of itself, and typically moves a centre by 0.1 eV, or by 0.3 for an early metal's d and 0.7 for a metal's p."}, "notes": ["Our DFT code projects the states on free atoms' orbitals, made orthogonal by Löwdin's method, and our own script averages over energy, so counts and shares are approximate.", "A shell's centre is the mean energy of the middle 80% of its filled states, over all its element's atoms, and its marks are the means around their 10% and 90% points. Its count includes its share of the bonds, so a formally empty shell has one too.", "In reality the 5f states of Np are much changed by spin–orbit coupling and by correlation, which are left out, so their figures are only a rough guide.", "Densities of states are of both spins, and are converged to about 5%, except beside narrow peaks and in dips. Those at the Fermi level are averaged over about 0.1 eV, so beside a steep edge they take in its tail.", "The rest of the states lies in shells that aren't named, such as most elements' outer s, or in no orbital, as between the atoms. Most metals' empty p shells aren't projected on, so their neighbours' counts and shares take in part of that weight.", "The d shell of Np is wide enough to take in part of the neighbours' states, so its weight in the filled states and at the Fermi level can be too high.", "These states are calculated without spin–orbit coupling, which would split Sn 5p and Tl 6p.", "The remaining notes are on the crystal's structure and ground state.", "A partly filled 5f shell has several states in r²SCAN, and a calculation can end in one that is up to 0.1 eV per atom above the lowest, with another gap and another ranking of the magnetic orders.", "The ground state's moments on neptunium are the spins alone, without the orbital moments that spin–orbit coupling brings. The real moments on neptunium, and their order, may be quite different, or they may vanish.", "r²SCAN+rVV10 can give a metal moments that are too large, or that the real one lacks, and can choose the wrong order."], "values": {"filled_shells": {"Tl 6s": {"electrons_per_atom": 1.9, "centre_eV": -4.76, "lower_mark_eV": -6.4, "upper_mark_eV": -1.4}, "Tl 6p": {"electrons_per_atom": 0.9, "centre_eV": null, "lower_mark_eV": null, "upper_mark_eV": -1.4}, "Np 6d": {"electrons_per_atom": 2.4, "centre_eV": null, "lower_mark_eV": null, "upper_mark_eV": -0.6}, "Np 5f": {"electrons_per_atom": 3.9, "centre_eV": -1.18, "lower_mark_eV": -2.5, "upper_mark_eV": -0.7}, "Sn 5s": {"electrons_per_atom": 1.7, "centre_eV": -5.47, "lower_mark_eV": -9.6, "upper_mark_eV": -0.2}, "Sn 5p": {"electrons_per_atom": 1.7, "centre_eV": null, "lower_mark_eV": null, "upper_mark_eV": -2.4}, "S 3p": {"electrons_per_atom": 4.5, "centre_eV": -2.89, "lower_mark_eV": -5.5, "upper_mark_eV": -1.3}}, "states_at_the_fermi_level_per_eV_per_atom": 0.4, "mean_states_per_eV_per_atom_in_ranges_from_the_fermi_level": {"−1.5 to 0 eV": 0.46, "−0.3 to 0 eV": 0.52, "0 to 0.3 eV": 0.28, "0 to 1.5 eV": 0.31}, "shares_at_the_fermi_level_percent": {"S 3p": 42, "Sn 5s": 27, "Np 5f": 10, "Tl 6p": 7, "Np 6d": 6, "Tl 6s": 3, "Sn 5p": 1, "the rest": 3}, "states_at_the_fermi_level_per_eV_per_atom_of_its_element": {"Tl 6s": 0.045, "Tl 6p": 0.1, "Np 6d": 0.3, "Np 5f": 0.49, "Sn 5s": 0.65, "Sn 5p": 0.02, "S 3p": 0.34}}, "structure": {"cell": {"a": 7.053, "b": 12.173, "c": 7.638, "beta": 107.58}, "sites": [["Tl", "2a", 0, 0, 0], ["Tl", "4g", 0, 0.3303, 0], ["Np", "2d", 0, 0.5, 0.5], ["Sn", "4h", 0, 0.1666, 0.5], ["S", "4i", 0.2468, 0, 0.7038], ["S", "8j", 0.2263, 0.339, 0.6985]], "relaxed_in": "r²SCAN+rVV10", "starting_structure": "a calculated one from the Alexandria database"}, "ground_state": {"method": "r²SCAN+rVV10", "program": "our DFT code", "energy_above_hull_meV_per_atom": 44, "magnetic_order": "antiferromagnetic"}, "notes_on_the_results": {"notes": ["Part of Tl 6p lies far down, among the s bands, which pull its lower mark down to −12.9 eV, and can pull its centre too, which comes out at −4.91 eV, so neither is given as a value.", "Part of Np 6d lies far down, among the s bands, which pull its lower mark down to −13.0 eV, and can pull its centre too, which comes out at −4.91 eV, so neither is given as a value.", "Part of Sn 5p lies far down, among the s bands, which pull its lower mark down to −12.9 eV, and can pull its centre too, which comes out at −5.05 eV, so neither is given as a value.", "Energies are from the Fermi level, and states are counted down to −12 eV, or −17 for Tl 6s, Tl 6p, Np 6d, Sn 5s, Sn 5p and S 3p. A shell may have gaps between its marks, so its centre is a mean and needn't be a level. Weight in a distant band can pull a mark far out, and the centre too.", "Within 1.5 eV of the Fermi level the density of states, per eV and atom and averaged over about 0.1 eV, is highest (1.08) at +1.05 eV. It stays above half of that from +0.93 to +1.23 eV. Unaveraged, it is under 0.002, as in a gap or a very light band, from about +0.28 to +0.88 eV.", "The remaining notes are on the crystal's structure and ground state.", "The ground state's Fermi level lies about 0.3 eV below a gap of about 0.6 eV, with 2 holes between them for every 24 atoms. r²SCAN puts the filled 5f levels of neptunium too high and the empty ones too low, which can close a gap."]}, "run_times": {"this_property": ["Our DFT code, r²SCAN+rVV10 single point with density of states (24 atoms, 75 k-points, 540-point k-mesh for the density of states, spin-polarised): 16 min on 16 vCPUs (Intel Xeon)."]}}